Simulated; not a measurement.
{"formula": "Cs3Sb2Cl9", "space_group": "P-3m1", "property": "dielectric response", "method": {"name": "r²SCAN perturbation theory for the field, and r²SCAN+rVV10 finite displacements for the vibrations, at 0 K", "program": "dft", "known_error": "In our tests against measurements, in r²SCAN, electronic permittivities of main-group and closed-shell compounds were typically 4% too high (65 crystals), and static ones under 20 were 4% off (85, mostly measured at room temperature)."}, "notes": ["The indices and the reflectance, at normal incidence, hold well below the gap and above the vibrations, and the polarisability is by Clausius and Mossotti's relation. A single permittivity is a mean over directions, and the single index and the reflectance follow from the mean electronic permittivity. The principal indices are listed lowest first, and the birefringence is their spread.", "Tensors have x along a and y in the plane of a and b, and a Born tensor is that of the atom at its site's listed position, with a row for each direction of the field. An element's sites are numbered in the structure's order.", "The listed frequencies are harmonic, at Γ and transverse, with each degenerate set given once. Stability away from Γ wasn't calculated.", "The values leave out spin–orbit coupling.", "The remaining notes are on the crystal's structure and ground state.", "The gap of a halide in r²SCAN+rVV10 is typically 25 to 35% too narrow, by our tests.", "With spin–orbit coupling a gap in r²SCAN+rVV10 is usually too narrow, so it needn't be nearer the real one than the gap without."], "structure": {"cell": {"a": 7.497, "c": 9.231}, "sites": [["Cs", "1a", 0, 0, 0], ["Cs", "2d", "1/3", "2/3", 0.3311], ["Sb", "2d", "1/3", "2/3", 0.8094], ["Cl", "3e", 0.5, 0, 0], ["Cl", "6i", 0.1714, 0.8286, 0.6611]], "relaxed_in": "r²SCAN+rVV10", "starting_structure": "a calculated one from the Materials Project"}, "values": {"static_permittivity": 10.7, "electronic_permittivity": 3.58, "ionic_permittivity": 7.16, "refractive_index": 1.89, "principal_refractive_indices": [1.883, 1.896, 1.896], "birefringence": 0.013, "reflectance_below_the_gap": 0.095, "electronic_polarisability_Å3_per_formula_unit": 49.6, "static_permittivity_tensor": [[11.4, 0, 0], [0, 11.4, 0], [0, 0, 9.47]], "electronic_permittivity_tensor": [[3.59, 0, 0], [0, 3.59, 0], [0, 0, 3.54]], "born_charges_e": [{"site": "Cs1", "mean": 1.28, "tensor": [[1.46, 0, 0], [0, 1.46, 0], [0, 0, 0.91]]}, {"site": "Cs2", "mean": 1.32, "tensor": [[1.22, 0, 0], [0, 1.22, 0], [0, 0, 1.51]]}, {"site": "Sb", "mean": 4.41, "tensor": [[4.38, 0, 0], [0, 4.38, 0], [0, 0, 4.47]]}, {"site": "Cl1", "mean": -1.62, "tensor": [[-0.65, 0, 0], [0, -2.59, -1.75], [0, -1.08, -1.6]]}, {"site": "Cl2", "mean": -1.32, "tensor": [[-1.65, 0.6, -0.81], [0.6, -0.95, 0.47], [-0.9, 0.52, -1.35]]}], "infrared_active_frequencies_cm-1": [35, 37, 51, 54, 58, 82, 96, 106, 118, 127, 167, 194, 257, 278], "permittivity_that_each_adds": [0.02, 0.84, 0.05, 1.53, 0.86, 0.08, 0.02, 0.1, 0.06, 0.0, 2.37, 0.95, 0.25, 0.04], "other_optical_frequencies_cm-1": [41, 43, 47, 55, 63, 83, 93, 103, 124, 143, 248, 300], "highest_polar_longitudinal_frequency_cm-1": 292}, "measured": ["Measured on Cs3Sb2Cl9 (orthorhombic beta phase, Pnma): highest zone-centre phonon 315 cm⁻¹ (single crystal, 300 K, Raman spectroscopy)."], "ground_state": {"method": "r²SCAN+rVV10", "program": "dft", "energy_above_hull_meV_per_atom": 0, "magnetic_order": "none"}, "notes_on_the_results": {"notes": ["Of the 7.16 that the ions add to the mean permittivity, 2.37 comes from the vibration at 167 cm⁻¹ (kinetic energy 70% Cl and 30% Sb), 1.53 from that at 54 cm⁻¹ (56% Cs, 24% Sb and 20% Cl) and 0.95 from that at 194 cm⁻¹ (67% Cl and 32% Sb). The lowest vibration that adds 0.1 or more is at 37 cm⁻¹ (58% Cl and 42% Cs), and adds 0.84. The polar vibrations' mean frequency, weighted by what each adds and taken over inverse squares, is 68 cm⁻¹.", "The lowest optical vibration's kinetic energy is 91% Cs, and the highest one's 80% Cl and 20% Sb.", "The structure's symmetry forbids piezoelectricity."]}, "run_times": {"this_property": ["r²SCAN+rVV10 finite-difference Γ-point phonons with their ground state (14 atoms, 36 k-points): 70 s on 16 vCPUs (Intel Xeon).", "r²SCAN DFPT permittivity and Born charges with their ground state (14 atoms, 36 k-points, further k-points of its own for the field's response): 12 s on 16 vCPUs (AMD EPYC).", "Together these used 22 vCPU-minutes."]}}